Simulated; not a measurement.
{"formula": "RbTl2LaI6", "space_group": "R3", "property": "orbital make-up of the electronic states", "method": {"name": "r²SCAN+rVV10, with Löwdin's projections of the states", "program": "our DFT code", "known_error": "In our tests on 61 crystals, our DFT code and VASP agreed within 0.05 eV on a centre and 1 point on a share nine times in ten, but another choice of orbitals often changes a share by 10 to 60% of itself, and typically moves a centre by 0.1 eV, or by 0.3 for an early metal's d and 0.7 for a metal's p."}, "notes": ["Our DFT code projects the states on free atoms' orbitals, made orthogonal by Löwdin's method, and our own script averages over energy, so counts and shares are approximate.", "A shell's centre is the mean energy of the middle 80% of its filled states, over all its element's atoms, and its marks are the means around their 10% and 90% points. Its count includes its share of the bonds, so a formally empty shell has one too.", "Energies are from the valence-band top, and states are counted down to −12 eV, or −17 for Rb 4p, Tl 6s, Tl 6p, La 5d and I 5p. A shell may have gaps between its marks, so its centre is a mean and needn't be a level. Weight in a distant band can pull a mark far out, and the centre too.", "The shares of the highest filled and the lowest empty state are means over any states that are degenerate with them. Those within 0.3 eV can differ, since a flatter band nearby can outweigh that state.", "The rest of the states lies in shells that aren't named, such as most elements' outer s, or in no orbital, as between the atoms. Most metals' empty p shells aren't projected on, so their neighbours' counts and shares take in part of that weight.", "The d shell of La is wide enough to take in part of the neighbours' states, so its weight in the filled states can be too high.", "The f shell of La is empty in the free atom, so its count is mixed in from other states, and its weight in the filled states depends much on the projection.", "r²SCAN puts the empty f levels of La too low, so their share of the lowest empty states can be too high.", "These states are calculated without spin–orbit coupling, which would split I 5p, Rb 4p and Tl 6p.", "The remaining notes are on the crystal's structure and ground state.", "Without spin–orbit coupling, the gap in r²SCAN+rVV10 of a halide of Tl or Pb is typically about 10% too narrow.", "With spin–orbit coupling a gap in r²SCAN+rVV10 is usually too narrow, so it needn't be nearer the real one than the gap without."], "values": {"filled_shells": {"Rb 4p": {"electrons_per_atom": 6.0, "centre_eV": -10.17, "lower_mark_eV": -10.3, "upper_mark_eV": -10.1}, "Tl 6s": {"electrons_per_atom": 2.0, "centre_eV": -3.86, "lower_mark_eV": -4.8, "upper_mark_eV": -0.4}, "Tl 6p": {"electrons_per_atom": 0.9, "centre_eV": null, "lower_mark_eV": null, "upper_mark_eV": -1.1}, "La 5d": {"electrons_per_atom": 1.7, "centre_eV": null, "lower_mark_eV": null, "upper_mark_eV": -1.0}, "La 4f": {"electrons_per_atom": 0.2, "centre_eV": -1.03, "lower_mark_eV": -2.9, "upper_mark_eV": -0.3}, "I 5p": {"electrons_per_atom": 5.4, "centre_eV": -1.41, "lower_mark_eV": -2.4, "upper_mark_eV": -0.6}}, "shares_within_0.3_eV_of_the_valence_band_top_percent": {"I 5p": 72, "Tl 6s": 22, "La 5d": 2, "La 4f": 1, "Tl 6p": 1, "the rest": 1}, "shares_within_0.3_eV_of_the_conduction_band_bottom_percent": {"La 4f": 96, "I 5p": 1, "Tl 6p": 1, "La 5d": 1, "the rest": 1}, "shares_of_the_highest_filled_state_percent": {"I 5p": 68, "Tl 6s": 26, "La 5d": 3, "La 4f": 1, "Tl 6p": 1, "the rest": 1}, "shares_of_the_lowest_empty_state_percent": {"La 4f": 95, "Tl 6p": 3, "La 5d": 1, "the rest": 1}}, "structure": {"cell": {"a": 8.736, "c": 21.96}, "sites": [["Rb", "3a", 0, 0, 0], ["Tl", "3a", 0, 0, 0.202], ["Tl", "3a", 0, 0, 0.7224], ["La", "3a", 0, 0, 0.5184], ["I", "9b", 0.0501, 0.3449, 0.107], ["I", "9b", 0.0644, 0.6931, 0.2768]], "relaxed_in": "r²SCAN+rVV10", "starting_structure": "a calculated one from the Alexandria database"}, "ground_state": {"method": "r²SCAN+rVV10", "program": "our DFT code", "energy_above_hull_meV_per_atom": 77, "magnetic_order": "none"}, "notes_on_the_results": {"notes": ["Part of Tl 6p lies far down, among the s bands, which pull its lower mark down to −11.6 eV, and can pull its centre too, which comes out at −3.23 eV, so neither is given as a value.", "Part of La 5d lies far down, among the s bands, which pull its lower mark down to −10.1 eV, and can pull its centre too, which comes out at −2.50 eV, so neither is given as a value.", "Rb 4p nowhere holds most of the states, so it has no band of its own."]}, "run_times": {"this_property": ["Our DFT code, r²SCAN+rVV10 single point with density of states (10 atoms, 4×4×4 k-mesh, 8×8×8 k-mesh for the density of states): 96 s on 16 vCPUs (Intel Xeon)."]}}